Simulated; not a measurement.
{"material": "amorphous SiO₂/largely crystalline HfO₂ with an oxide layer of 75% Sc and 25% Ti", "family": "dipole layers between amorphous silica and largely crystalline hafnia", "design": {"dopant": "Ti", "codopant": "Sc", "share": 75}, "added_cations_1e14_per_cm2": {"Sc": 5.44, "Ti": 1.81}, "method": "Learned potentials made this structure. NEP89 quenched the two films, and PET-MAD relaxed them, and then, with every mass set to 25 u, melted the middle of the stack at 5000 K, held it at 3200 K for 4.5 ps, cooled it to 1400 K in 9 ps and then to 100 K, and relaxed it. r²SCAN at 500 eV (PAW, Γ point, dipole correction) then relaxed it for up to 12 steps, towards 0.12 eV/Å. Atoms tagged 0 stayed where the potentials put them, and those tagged 2 moved as one body. The undoped stacks' and crystalline oxides' values were calculated beforehand in the DFT code, with the same PAW files. A threshold shift is the vacuum step of a blank, which is the same stack with a layer of HfO₂, less this stack's.", "check_against_measurements": "This method missed its check: for six elements, differences between mean shifts were 0.32 V off, where 0.25 was allowed and predicting no change gives 0.44. That supports a large change's direction, and not its size. The other quantities are unchecked. Measured with Sc alone, in other stacks: −0.05 V for a whole film of its oxide, with fixed charge taken out (Adachi et al., ECS Transactions 11(4), 157, 2007). Measured with Ti alone, in other stacks: about +0.25 V for 1 nm of its oxide (Maeng et al., Applied Physics Letters 96, 082905, 2010).", "limits": "There is no silicon channel, gate metal or fixed charge, and the layer was put at the interface by hand. The potentials have no explicit long-range electrostatics. PET-MAD's energies favour large dipoles more than r²SCAN's do, so it probably exaggerates differences between layers. The slab's free faces can set its gap. The melt's height is fixed by an assumed volume for each oxide, which the added thickness mostly repeats.", "note": "This is one small glass. Its step scatters from glass to glass by 0.6 to 1.2 V, depending on the layer, so only the mean of many is a prediction. A state's shares are as the DFT code divides it among the atoms, and another division would give other shares.", "zero_of_the_shifts": "The blank only adds HfO₂ to HfO₂, which should shift nothing, yet its vacuum step lies 0.26 ± 0.05 V from that of the stack with no layer, for an unknown cause. So the zero of these shifts is unsure by about that much, and those from the blank were mostly more negative than the measured ones. This layer's mean shift is negative from the blank and positive from the stack with no layer, so the calculation doesn't show which way it moves a threshold.", "threshold_shift_of_all_cells_V": {"mean": -0.134, "standard_error": 0.06, "cells": 128, "mean_from_the_stack_with_no_layer": 0.131}, "r2SCAN": {"vacuum_step_hafnia_less_silica_eV": -1.352, "slab_gap_eV": 3.306, "highest_filled_state_shares": {"Si": 0.0, "O": 0.95, "Hf": 0.04, "Sc": 0.0, "Ti": 0.0}, "lowest_empty_state_shares": {"Si": 0.01, "O": 0.21, "Hf": 0.01, "Sc": 0.02, "Ti": 0.76}, "threshold_shift_V": -0.514, "largest_force_left_eV_per_angstrom": 0.097, "dopants": {"Sc": {"effective_coordination_number": 4.54, "oxygen_bond_angstrom": 2.053, "share_of_its_oxygens_on_Si": 0.35, "share_of_its_oxygens_on_Hf": 0.61}, "Ti": {"effective_coordination_number": 3.86, "oxygen_bond_angstrom": 1.834, "share_of_its_oxygens_on_Si": 0.43, "share_of_its_oxygens_on_Hf": 0.29}}, "Si_O_Si_bridges": 42, "oxygens_on_one_Si": 12, "O_O_bonds": 0}, "structure_from_the_learned_potentials": {"cell_angstrom": [10.5, 10.5, 29.0], "elements": "Si O O O O Si O Si O O O O O O O O Si O O O O Si Si O Si Si Si Si O O O O O O O O O Si O O O Si Si O O O Si O Si Si Si Si O O Si O O O O O O O Si Si O O Si Si O Si O O O O O O O Hf O O O O O O Hf Hf Hf Hf Hf Hf Hf O O Hf Hf Hf Hf Hf Hf Hf Hf Hf Hf O O O O O Hf O O O Hf O O Hf O O O O O O O O O O O O O Hf O O Hf O O O O O Hf O O O O O O O Sc O Ti O Ti O O Sc O O O Sc Sc Sc O Sc O O O", "tags": "000001100110010111111111100010001000000110111110011101001001010011111110221112121112121112222121111112212212211121221112221222122211222211122112111111111111111111111", "positions_angstrom": [[9.438, 1.567, 7.535], [3.667, 6.087, 7.694], [10.252, 8.343, 5.914], [7.912, 2.169, 7.688], [0.241, 3.894, 8.816], [0.305, 7.527, 12.488], [8.234, 1.574, 13.822], [0.986, 3.529, 7.443], [6.335, 0.138, 7.449], [9.47, 4.367, 11.128], [4.835, 2.541, 11.665], [3.45, 8.221, 9.218], [4.907, 9.695, 5.557], [2.716, 1.966, 13.297], [9.073, 8.654, 8.414], [0.397, 0.704, 14.214], [8.725, 8.381, 14.578], [6.319, 0.319, 11.407], [3.649, 7.32, 14.084], [6.318, 3.452, 15.843], [1.529, 8.567, 12.746], [6.465, 6.615, 10.803], [9.638, 1.895, 14.573], [9.86, 7.483, 13.796], [10.293, 5.021, 9.858], [6.342, 1.71, 7.804], [2.511, 9.424, 8.628], [1.383, 8.343, 6.118], [9.53, 10.369, 10.98], [2.467, 2.821, 7.565], [5.47, 8.047, 7.498], [5.261, 2.635, 6.988], [7.476, 4.105, 13.214], [9.355, 0.16, 6.754], [1.267, 4.969, 6.768], [10.402, 2.577, 6.679], [9.43, 6.233, 9.154], [3.481, 10.419, 5.969], [10.253, 1.352, 8.929], [1.615, 10.198, 9.755], [5.349, 6.502, 9.65], [2.72, 5.62, 6.448], [3.755, 3.13, 12.718], [1.257, 5.567, 10.314], [5.785, 1.9, 9.305], [0.986, 6.039, 12.781], [2.123, 5.622, 11.659], [7.583, 8.795, 6.169], [6.082, 9.27, 6.634], [6.054, 1.793, 10.869], [3.109, 8.05, 12.74], [9.068, 7.694, 9.738], [2.229, 6.995, 5.684], [0.897, 1.512, 11.494], [9.071, 9.065, 6.825], [2.196, 9.582, 5.399], [9.396, 2.056, 16.133], [1.453, 8.596, 7.724], [3.56, 4.339, 5.781], [7.577, 7.725, 10.342], [3.37, 10.364, 7.61], [10.086, 7.771, 11.064], [4.518, 7.212, 8.507], [3.714, 2.834, 6.468], [0.081, 2.94, 13.665], [9.311, 5.067, 15.646], [1.104, 1.782, 13.07], [7.935, 4.06, 11.635], [2.818, 4.222, 11.996], [0.293, 0.566, 10.264], [7.503, 2.542, 11.184], [3.457, 1.497, 5.538], [0.415, 9.941, 21.574], [3.92, 2.167, 21.783], [5.282, 9.13, 15.123], [2.265, 3.52, 19.923], [5.677, 9.349, 19.818], [7.418, 0.695, 23.163], [7.619, 6.352, 17.832], [7.414, 9.94, 21.576], [9.13, 3.567, 19.908], [5.636, 3.509, 19.833], [2.144, 6.008, 19.663], [5.666, 7.101, 23.594], [7.354, 5.1, 19.53], [3.918, 0.693, 23.162], [7.463, 5.354, 16.145], [0.984, 9.779, 16.02], [1.995, 7.425, 18.223], [2.166, 8.532, 22.059], [9.167, 3.285, 22.079], [9.165, 4.659, 23.548], [2.168, 1.845, 23.598], [9.161, 7.576, 18.347], [5.667, 8.531, 22.059], [0.517, 10.195, 19.471], [2.321, 2.237, 18.342], [9.042, 2.431, 18.092], [7.542, 10.119, 19.366], [3.959, 5.018, 19.418], [3.84, 10.027, 19.394], [7.416, 5.951, 23.173], [3.916, 5.952, 23.173], [5.593, 6.062, 19.624], [9.166, 7.1, 23.594], [5.665, 9.906, 23.526], [5.534, 6.093, 15.513], [2.164, 4.659, 23.548], [5.668, 3.283, 22.08], [2.834, 10.072, 15.177], [7.068, 5.114, 10.798], [2.158, 0.845, 19.81], [0.416, 5.951, 23.172], [9.241, 8.837, 19.982], [3.914, 4.691, 21.594], [0.417, 0.695, 23.162], [9.411, 0.849, 19.305], [9.583, 9.293, 15.577], [1.186, 0.703, 17.45], [0.415, 4.693, 21.592], [5.666, 4.66, 23.547], [7.417, 4.693, 21.593], [7.176, 1.304, 18.313], [0.417, 2.17, 21.783], [9.169, 9.904, 23.527], [2.165, 7.101, 23.592], [3.863, 3.702, 17.704], [3.917, 7.415, 21.777], [0.416, 7.414, 21.775], [9.167, 8.53, 22.059], [3.539, 6.324, 17.414], [2.131, 8.731, 19.922], [2.168, 3.284, 22.079], [9.168, 1.843, 23.601], [7.416, 7.414, 21.776], [7.418, 2.169, 21.784], [1.648, 7.786, 16.027], [9.175, 6.118, 19.806], [0.367, 4.84, 19.464], [5.669, 1.844, 23.601], [2.168, 9.906, 23.527], [7.842, 8.98, 17.873], [0.364, 8.837, 17.946], [3.912, 9.94, 21.574], [2.106, 4.754, 15.4], [3.137, 6.88, 11.595], [3.947, 4.8, 15.873], [3.379, 8.964, 17.756], [6.374, 2.857, 14.179], [5.47, 1.276, 14.165], [4.328, 10.34, 14.178], [3.989, 9.414, 12.608], [7.751, 7.266, 15.231], [5.711, 2.587, 18.031], [7.534, 3.877, 17.875], [7.77, 9.09, 13.493], [0.304, 6.22, 17.797], [8.038, 0.154, 12.268], [5.999, 7.511, 14.082], [0.587, 5.874, 15.404], [0.475, 3.305, 18.102], [3.791, 7.983, 16.007], [4.603, 3.764, 13.944], [5.945, 6.98, 12.251], [4.198, 1.197, 18.298]]}, "structure_after_r2SCAN": {"cell_angstrom": [10.5, 10.5, 29.0], "elements": "Si O O O O Si O Si O O O O O O O O Si O O O O Si Si O Si Si Si Si O O O O O O O O O Si O O O Si Si O O O Si O Si Si Si Si O O Si O O O O O O O Si Si O O Si Si O Si O O O O O O O Hf O O O O O O Hf Hf Hf Hf Hf Hf Hf O O Hf Hf Hf Hf Hf Hf Hf Hf Hf Hf O O O O O Hf O O O Hf O O Hf O O O O O O O O O O O O O Hf O O Hf O O O O O Hf O O O O O O O Sc O Ti O Ti O O Sc O O O Sc Sc Sc O Sc O O O", "tags": "000001100110010111111111100010001000000110111110011101001001010011111110221112121112121112222121111112212212211121221112221222122211222211122112111111111111111111111", "positions_angstrom": [[9.438, 1.567, 7.535], [3.667, 6.087, 7.694], [10.252, 8.343, 5.914], [7.912, 2.169, 7.688], [0.241, 3.894, 8.816], [0.454, 7.688, 12.364], [8.417, 1.814, 13.778], [0.986, 3.529, 7.443], [6.335, 0.138, 7.449], [9.595, 4.436, 11.119], [4.99, 2.757, 11.618], [3.45, 8.221, 9.218], [4.907, 9.695, 5.557], [2.878, 2.166, 13.187], [9.073, 8.654, 8.414], [0.573, 0.943, 14.094], [8.947, 8.636, 14.455], [6.36, 0.447, 11.481], [3.805, 7.509, 13.99], [6.463, 3.771, 15.746], [1.7, 8.711, 12.567], [6.524, 6.582, 10.736], [9.84, 2.166, 14.457], [10.074, 7.714, 13.706], [10.37, 5.074, 9.82], [6.342, 1.71, 7.804], [2.511, 9.424, 8.628], [1.383, 8.343, 6.118], [9.687, 10.496, 11.079], [2.467, 2.821, 7.565], [5.47, 8.047, 7.498], [5.261, 2.635, 6.988], [7.61, 4.294, 13.111], [9.355, 0.16, 6.754], [1.267, 4.969, 6.768], [10.402, 2.577, 6.679], [9.43, 6.233, 9.154], [3.481, 10.419, 5.969], [10.253, 1.352, 8.929], [1.662, 10.231, 9.749], [5.37, 6.491, 9.626], [2.72, 5.62, 6.448], [3.887, 3.354, 12.632], [1.345, 5.666, 10.184], [5.824, 1.921, 9.31], [1.101, 6.193, 12.644], [2.223, 5.759, 11.526], [7.583, 8.795, 6.169], [6.082, 9.27, 6.634], [6.138, 1.892, 10.861], [3.271, 8.175, 12.613], [9.096, 7.702, 9.719], [2.229, 6.995, 5.684], [1.071, 1.685, 11.366], [9.071, 9.065, 6.825], [2.196, 9.582, 5.399], [9.665, 2.357, 16.015], [1.453, 8.596, 7.724], [3.56, 4.339, 5.781], [7.613, 7.725, 10.328], [3.37, 10.364, 7.61], [10.164, 7.878, 10.972], [4.518, 7.212, 8.507], [3.714, 2.834, 6.468], [0.263, 3.171, 13.499], [9.519, 5.339, 15.511], [1.271, 1.997, 12.931], [8.053, 4.136, 11.548], [2.911, 4.356, 11.85], [0.393, 0.653, 10.256], [7.631, 2.585, 11.16], [3.457, 1.497, 5.538], [0.691, 10.452, 21.365], [4.196, 2.678, 21.573], [5.502, 9.402, 14.889], [2.536, 3.992, 19.71], [5.946, 9.81, 19.639], [7.694, 1.206, 22.954], [7.896, 6.765, 17.623], [7.69, 10.452, 21.367], [9.392, 4.044, 19.711], [5.896, 3.991, 19.633], [2.384, 6.475, 19.504], [5.942, 7.613, 23.385], [7.602, 5.57, 19.329], [4.194, 1.204, 22.953], [7.684, 5.667, 16.0], [1.237, 10.123, 15.85], [2.26, 7.862, 18.061], [2.442, 9.043, 21.85], [9.443, 3.796, 21.869], [9.441, 5.17, 23.339], [2.444, 2.356, 23.389], [9.408, 8.032, 18.13], [5.943, 9.043, 21.849], [0.797, 10.654, 19.267], [2.578, 2.675, 18.144], [9.29, 2.87, 17.936], [7.809, 10.568, 19.168], [4.212, 5.478, 19.197], [4.112, 10.469, 19.181], [7.692, 6.462, 22.964], [4.192, 6.463, 22.964], [5.847, 6.531, 19.398], [9.442, 7.612, 23.385], [5.941, 10.417, 23.316], [5.738, 6.435, 15.393], [2.44, 5.17, 23.338], [5.944, 3.795, 21.87], [3.061, 10.375, 14.943], [7.156, 5.094, 10.634], [2.423, 1.313, 19.62], [0.692, 6.462, 22.963], [9.506, 9.303, 19.765], [4.191, 5.203, 21.384], [0.694, 1.206, 22.953], [9.688, 1.3, 19.113], [9.821, 9.507, 15.474], [1.502, 1.087, 17.242], [0.692, 5.204, 21.383], [5.942, 5.171, 23.338], [7.693, 5.204, 21.383], [7.436, 1.748, 18.15], [0.693, 2.681, 21.574], [9.446, 10.415, 23.318], [2.441, 7.612, 23.383], [4.112, 4.104, 17.509], [4.193, 7.926, 21.568], [0.692, 7.926, 21.566], [9.443, 9.042, 21.85], [3.779, 6.689, 17.283], [2.402, 9.21, 19.718], [2.445, 3.795, 21.87], [9.444, 2.355, 23.391], [7.692, 7.926, 21.567], [7.695, 2.68, 21.575], [1.928, 8.154, 15.892], [9.448, 6.595, 19.6], [0.626, 5.291, 19.263], [5.946, 2.355, 23.392], [2.444, 10.417, 23.318], [8.064, 9.413, 17.679], [0.638, 9.253, 17.772], [4.188, 10.451, 21.365], [2.267, 5.043, 15.317], [3.284, 6.968, 11.509], [4.134, 5.145, 15.676], [3.69, 9.344, 17.568], [6.503, 3.116, 14.106], [5.632, 1.546, 14.079], [4.529, 10.567, 13.924], [4.172, 9.514, 12.425], [7.958, 7.527, 15.072], [5.958, 3.012, 17.84], [7.773, 4.297, 17.703], [7.97, 9.313, 13.373], [0.563, 6.629, 17.582], [8.164, 0.433, 12.239], [6.229, 7.759, 13.904], [0.79, 6.212, 15.382], [0.729, 3.722, 17.929], [4.083, 8.273, 15.866], [4.72, 4.03, 13.843], [6.049, 6.891, 12.21], [4.464, 1.622, 18.103]]}, "run_times": ["melt and quench of 2 cells with the learned potential PET-MAD, 64 runs (165 atoms): 2,443 to 5,454 s each on 4 vCPUs (AMD EPYC, Intel Xeon).", "r²SCAN relaxation, 128 runs (165 atoms): 82 to 1,142 s each on 16 vCPUs (AMD EPYC, Intel Xeon).", "HSE06 single point, 4 runs (165 atoms): 401 to 666 s each on 16 vCPUs (AMD EPYC)."]}